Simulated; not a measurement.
{"formula": "Ag2BiMnS4", "space_group": "Pmn2_1", "property": "plasma frequency and Fermi velocity", "method": {"name": "r²SCAN", "program": "The DFT code and BoltzTraP2 26.3.1", "known_error": "In our tests on 28 metals, its plasma frequencies missed the measured ones by 13% in the median and were mostly too high, most of all in the magnets Fe and FeSn, at 1.7 and 2.6 times the measured."}, "notes": ["BoltzTraP2 interpolated the bands from 250 irreducible k-points. The sums over the Fermi surface are at 300 K, without spin–orbit coupling. The plasma frequency is Drude's, unscreened. All electrons are taken to have one mean free path λ, which isn't calculated. Correlations that make electrons heavier are left out.", "These are the figures of the magnetic order that is given, and can change much with that order.", "The remaining notes are on the crystal's structure and ground state.", "Without a U, r²SCAN can turn an insulating sulfide or selenide with moments into a metal, as r²SCAN did GaV₄S₈ in our tests, though most such metals had no gap in HSE06 either.", "r²SCAN can give a metal moments that are too large, or that the real one lacks, and can choose the wrong order."], "caution": "Some of these results are doubtful; see the notes after them.", "structure": {"cell": {"a": 8.552, "b": 6.875, "c": 6.606}, "sites": [["Ag", "4b", 0.2511, 0.1829, 0], ["Bi", "2a", 0, 0.2985, 0.4945], ["Mn", "2a", 0, 0.6719, 0.0068], ["S", "2a", 0, 0.352, 0.8878], ["S", "2a", 0, 0.6553, 0.3648], ["S", "4b", 0.2129, 0.8341, 0.88]], "relaxed_in": "r²SCAN", "starting_structure": "a calculated one from the Alexandria database"}, "values": {"plasma_frequency_eV": 1.36, "rms_fermi_velocity_1e5_m_per_s": 2.43, "resistivity_times_mean_free_path_1e-16_ohm_m2": 67.9, "lowest_plasma_frequency_eV": 1.13, "highest_plasma_frequency_eV": 1.61, "resistivity_times_mean_free_path_along_best_axis_1e-16_ohm_m2": 52.2, "resistivity_times_mean_free_path_along_worst_axis_1e-16_ohm_m2": 87.6, "spin_polarisation_of_current_percent": 100}, "ground_state": {"method": "r²SCAN", "program": "dft", "energy_above_hull_meV_per_atom": 89, "magnetic_order": "ferromagnetic"}, "notes_on_the_results": {"notes": ["The plasma frequency is 1.61 eV along a, 1.28 along c and 1.13 along b, with a root mean square of 1.36.", "The resistivity times λ is 52.2 × 10⁻¹⁶ Ω m² along a, 73.4 along c and 87.6 along b, with a harmonic mean of 67.9.", "The mean plasma frequency is 1.36 eV for the majority spin and 0.00 eV for the minority spin, which add in squares. In these sums the two spins have 0.29 and 0.00 states per eV and atom. With one relaxation time, the current's spin polarisation is 100%, in favour of the majority spin.", "In this method it has few carriers, whose number rests on a slight overlap of the bands, so these figures are only rough."]}, "run_times": {"this_property": ["r²SCAN single point with band energies, 5 runs (16 atoms, 240 k-points, spin-polarised): from 49 s (bands at 45 k-points) to 2.1 min (bands at 320 k-points) on 16 vCPUs (AMD EPYC), summing to 7.3 min.", "BoltzTraP2, band interpolation and Boltzmann transport, 3 runs (16 atoms, 8 bands): from 2 s (108 irreducible k-points) to 3 s (45 irreducible k-points) on 4 vCPUs (AMD EPYC), summing to 7 s.", "Together these used 1.9 vCPU-hours."]}}